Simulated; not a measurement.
{"formula": "Li2MoO4", "space_group": "R-3", "property": "Seebeck coefficient against doping and temperature", "of": {"carriers": "electrons"}, "method": {"name": "Boltzmann equation at a constant relaxation time, on HSE06's bands with spin–orbit coupling, as our own script fitted them to its levels and r²SCAN's", "program": "The DFT code and BoltzTraP2 26.3.1", "known_error": "In our only tests with gaps over 1 eV in r²SCAN, on three oxides and TiCoSb, whose gaps reach 2.2 eV, it fell short of all 14 measured coefficients, typically by a third."}, "notes": ["BoltzTraP2 interpolated the bands from 16 k-points that symmetry leaves distinct, and misses further points near the edges by about 4 meV.", "Each mass is that of one parabolic band with as many electrons and the same conductivity or Seebeck coefficient.", "The values without an axis are for grains of all orientations side by side.", "While one sign of carrier conducts, the coefficient depends on how the relaxation time changes with energy, and not on its length. The second set of values has scattering in proportion to the density of states, which in doped crystals missed measurements by more, nearly always falling short, and sometimes had the wrong sign.", "Doping only moves the Fermi level in the static crystal's bands, which is crude at 10²¹ per cm³. Phonon drag and polarons are left out, and whether the crystal can be so doped or so heated isn't calculated.", "The remaining notes are on the crystal's structure and ground state.", "In a wide-gap oxide of Ti, V, Nb, Ta, Mo or W, the gap in r²SCAN is typically 0 to 15% below the measured edge of absorption, by our tests."], "caution": "Some of these results are doubtful; see the notes after them.", "values": {"net_doping_per_cm3": [1e+18, 1e+19, 1e+20, 1e+21], "seebeck_coefficient_microvolt_per_K": {"300 K": [-755, -557, -359, -167], "600 K": [-844, -646, -448, -252], "900 K": [-883, -685, -486, -289]}, "seebeck_coefficient_with_scattering_by_density_of_states_microvolt_per_K": {"300 K": [-709, -511, -313, -119], "600 K": [-805, -606, -408, -213], "900 K": [-853, -655, -456, -260]}, "seebeck_coefficient_by_axis_microvolt_per_K": {"a": {"300 K": [-765, -567, -369, -179], "600 K": [-855, -656, -458, -262], "900 K": [-890, -692, -494, -296]}, "c": {"300 K": [-744, -546, -347, -152], "600 K": [-830, -631, -433, -237], "900 K": [-872, -674, -475, -278]}}, "conductivity_over_relaxation_time_1e18_per_ohm_m_s": {"300 K": [0.00084, 0.0084, 0.082, 0.66], "600 K": [0.00038, 0.0038, 0.037, 0.34], "900 K": [0.00026, 0.0026, 0.025, 0.24]}, "conductivity_over_relaxation_time_by_axis_1e18_per_ohm_m_s": {"a": {"300 K": [0.00068, 0.0068, 0.066, 0.55], "600 K": [0.00033, 0.0033, 0.033, 0.31], "900 K": [0.00023, 0.0023, 0.023, 0.22]}, "c": {"300 K": [0.0012, 0.012, 0.11, 0.89], "600 K": [0.00047, 0.0047, 0.046, 0.42], "900 K": [0.0003, 0.003, 0.03, 0.28]}}, "fermi_level_above_the_conduction_band_bottom_eV": {"300 K": [-0.19, -0.13, -0.07, 0.0], "600 K": [-0.43, -0.31, -0.2, -0.07], "900 K": [-0.69, -0.51, -0.33, -0.15]}, "conductivity_mass_in_electron_masses": {"300 K": [33, 33, 34, 43], "600 K": [75, 75, 76, 82], "900 K": [110, 110, 110, 120]}, "seebeck_mass_in_electron_masses": {"300 K": [7.6, 7.6, 7.5, 7.2], "600 K": [7.6, 7.6, 7.6, 7.5], "900 K": [6.8, 6.8, 6.8, 6.7]}, "highest_power_factor_over_relaxation_time_1e10_W_per_m_K2_s": {"300 K": 1.9, "600 K": 2.2, "900 K": 2.0}, "doping_at_that_power_factor_per_cm3": {"300 K": 7e+20, "600 K": 1e+21, "900 K": 1e+21}, "seebeck_coefficient_at_that_power_factor_microvolt_per_K": {"300 K": -194, "600 K": -252, "900 K": -289}, "gap_of_these_bands_eV": 5.94}, "structure": {"cell": {"a": 14.309, "c": 9.535}, "sites": [["Li", "18f", 0.0191, 0.2116, 0.4138], ["Li", "18f", 0.0231, 0.2139, 0.0849], ["Mo", "18f", 0.0194, 0.215, 0.7493], ["O", "18f", 0.0014, 0.3282, 0.7482], ["O", "18f", 0.0876, 0.2138, 0.5952], ["O", "18f", 0.0896, 0.2152, 0.9028], ["O", "18f", 0.0985, 0.2086, 0.2498]], "relaxed_in": "r²SCAN", "starting_structure": "a measured one from the Crystallography Open Database"}, "ground_state": {"method": "r²SCAN", "program": "dft", "energy_above_hull_meV_per_atom": 0, "magnetic_order": "none"}, "notes_on_the_results": {"notes": ["The electrons are so heavy that they may hop rather than move in bands, which the calculation assumes.", "The bands are r²SCAN's, corrected by a fit to HSE06's own levels at 18 k-points. Near the edges the fit misses a point that is left out of it by about 1 meV, on average.", "The bands have a gap of 5.94 eV, against a gap of 4.84 eV in r²SCAN with spin–orbit coupling.", "Within 0.3 eV of their bottom, the conduction bands have minima at the zone-boundary point k = (0.5, 0.5, 0) (one valley), at the zone-boundary point k = (0, 1, 0.5) (one valley, shared by 2 bands, 0.06 eV higher), at a point near k = (0, 0, 0.56) (2 valleys, 0.14 eV higher), at the zone-boundary point k = (0, 1, 0.5) (one valley, shared by 2 bands, 0.15 eV higher) and further off at other points. Here k is in the reciprocal axes of the conventional cell. Valleys with a barrier of under 15 meV between them count as one.", "The highest power factor is sought among the dopings of 10¹⁷ to 10²¹ per cm³ that give the coefficient the carriers' own sign, and leave the Fermi level within 0.5 eV of the gap. At 600 and 900 K it is still rising at one of those limits."]}, "run_times": {"this_property": ["r²SCAN+SOC single point with band energies, 4 runs (42 atoms, 3×3×3 k-mesh): from 20 s (bands at 4 k-points) to 50 s (bands at 36 k-points) on 16 vCPUs (Intel Xeon), summing to 2.4 min.", "Gaussian-process model of a hybrid's correction to the bands, 3 runs: 1 s each on 4 vCPUs (Intel Xeon), summing to 3 s.", "HSE06+SOC single point with band energies, 3 runs (42 atoms, 2×2×2 k-mesh, light settings): from 2.3 min to 4.2 min (both of those: bands at 5 k-points) on 32 vCPUs (Intel Xeon), summing to 8.9 min.", "BoltzTraP2, band interpolation and Boltzmann transport (42 atoms, 43 bands, 16 irreducible k-points): 4 s on 4 vCPUs (Intel Xeon).", "BoltzTraP2, band interpolation and search for valleys (42 atoms, 43 bands, 16 irreducible k-points): 2 s on 4 vCPUs (Intel Xeon).", "Together these used 5.4 vCPU-hours."]}}